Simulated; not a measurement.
{"formula": "MgNiAl4", "space_group": "Pmma", "property": "optical response and colour of a metal", "method": {"name": "r²SCAN", "program": "dft", "known_error": "In our tests on 21 metals, its reflectance near 633 nm missed the measured one by 4 percentage points in the median, but by 19 to 28 in copper, TiN and AuAl₂, and in an earlier test by 38 in VN."}, "notes": ["The spectrum is that of independent particles, without local fields or spin–orbit coupling. The free electrons' damping isn't calculated, but taken as 0.1 eV. The transitions between bands are smeared by 0.1 eV, and their lifetimes, which would smooth peaks and dips, are left out.", "A reflectance is a flat surface's at normal incidence, and the colour is that of its mirror reflection in daylight. They and ε are means over polarisations. The film is free-standing and has that mean ε, and the sunlight is AM1.5G. The sphere is far smaller than the wavelength, and a value for a range is a mean over photon energy.", "The lowest plasmon is taken as the first energy at which ε₁ rises through zero with an ε₂ under 2, or under 5 if that zero is sharp. The strongest peak of energy loss can lie far higher. Over 8 eV ε₁ often grazes zero, so the plasmon can be many eV wide, and another zero could have counted. Its energy hasn't been tested against measurement."], "structure": {"cell": {"a": 7.68, "b": 3.865, "c": 6.524}, "sites": [["Mg", "2e", 0.25, 0, 0.4042], ["Ni", "2e", 0.25, 0, 0.7997], ["Al", "2a", 0, 0, 0], ["Al", "2f", 0.25, 0.5, 0.0588], ["Al", "4j", 0.0637, 0.5, 0.6945]], "relaxed_in": "r²SCAN", "starting_structure": "a calculated one from the Alexandria database"}, "values": {"unscreened_plasma_energy_of_free_electrons_eV": 5.08, "least_unscreened_plasma_energy_over_polarisations_eV": 4.4, "polarisation_of_plasmon_and_onset": "along b", "lowest_plasmon_eV": 15.78, "interband_onset_eV": null, "reflectance_percent": {"450 nm": 70, "550 nm": 68, "633 nm": 66, "650 nm": 66}, "permittivity_at_633_nm": {"ε1": -6.5, "ε2": 42}, "interband_ε2": {"0.5 eV": 35, "0.75 eV": 45, "1 eV": 52, "1.25 eV": 42, "1.5 eV": 40, "2 eV": 40, "3 eV": 18, "5 eV": 5.0}, "plasmonic_quality_−ε1/ε2_at_633_nm": 0.16, "colour_CIELAB": {"L*": 86, "a*": 0, "b*": -2, "C*": 2}, "sunlight_absorbed_by_an_opaque_piece_percent": 33, "daylight_through_a_10_nm_film_percent": 10, "width_of_hyperbolic_range_eV": 0.0, "absorption_of_a_small_sphere_in_water_um2_per_um3": {"400 to 700 nm": 8.4, "700 to 1350 nm": 3.2}, "mean_interband_ε2_from_800_to_2500_nm": 44}, "ground_state": {"method": "r²SCAN", "program": "dft", "energy_above_hull_meV_per_atom": 0, "magnetic_order": "none"}, "notes_on_the_results": {"notes": ["The free electrons' plasma energy is 5.08 eV (4.4 along a, 5.7 along b and 5.1 along c). The plasmon is given for light polarised along b, where the crystal conducts best. That polarisation's ε₁ first rises through zero at 0.82 eV, but with an ε₂ of 47 that is too damped to count as a plasmon. The lowest zero that is sharp, or has little loss, is the plasmon at 15.78 eV.", "Up to 8 eV, the mean ε₂ of the transitions between bands has a local peak of 52 at 1.0 eV. For light polarised along b, the ε₂ of the transitions between bands is already over 1 at 0.3 eV, the lowest energy that is looked at, so no onset is given. A clear window, in which it stays under 1 just above the plasmon, is looked for only where the plasmon lies under 5 eV.", "At 633 nm, by axis, ε is −9.6 + 55i along a, −1.5 + 30i along b and −8.3 + 40i along c. Depending on the polarisation, it reflects 71% along a, 61% along b and 68% along c, a contrast of 10 points.", "The absorption of a small sphere of it in water has no strong, clear peak between 0.5 and 5 eV, but rises to 68 μm² per μm³ by 5 eV. The sphere's plasmon needs ε₁ near −3.5 and a small ε₂.", "From 0.97 eV to 1.86 eV, ε₁ is negative for one polarisation and positive for another, and that is the widest of several such stretches. But to count as hyperbolic it has to be larger in size than ε₂ in both, and no such range is 0.05 eV wide. Within that stretch it comes nearest at 1.24 eV, where ε is 5.4 + 46i along a, −14 + 39i along b and 12 + 45i along c."]}, "run_times": {"this_property": ["r²SCAN single point with independent-particle optics (12 atoms, 320 k-points, 160-point k-mesh for the optics, 112 bands, k·p interpolation between the k-points): 85 s on 4 vCPUs (AMD EPYC)."]}}